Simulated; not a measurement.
{"formula": "Mo6Fe3PtN2", "space_group": "P2_1", "property": "magnetic ground state among collinear orders", "method": {"name": "r²SCAN", "program": "dft", "known_error": "On metals of V to Ni other than oxides and halides in our tests, it told rightly whether a magnet has a net moment or is an antiferromagnet in 82 of 96, made strong magnets' net moments 14% too large on average, and gave moments to 13 of 22 that have no magnetic order. Its competing phases and elements may have used any of our builds. Put on one zero, their energies agreed within 0.13 meV per atom in nine of ten, but about one magnetic run in fifty ended in another state."}, "notes": ["The moments are spins alone, and a site's is that within a sphere whose radius is about 0.4 of its atom's shortest bond.", "A label such as Mo1 counts that element's sites, in the structure's order.", "The values with spin–orbit coupling rest on a further run, with no atom moved and the spins started along c. All the others leave it out.", "Moments that are too large can reverse the polarisation's sign, as they do in iron.", "In our tests r²SCAN made most magnetic metals' net moments too large, a few by over half. A weak moment can be several times too large, and even a large one may not be real."], "caution": "Some of these results are doubtful; see the notes after them.", "values": {"magnetic_order": "ferromagnetic", "kind_of_order_is_decided_in_this_method": true, "net_moment_μB_per_formula_unit": 7.84, "magnetisation_T": 0.6, "site_moments_μB": {"Mo1": -0.03, "Mo2": -0.09, "Mo3": -0.05, "Mo4": -0.05, "Mo6": -0.06, "Fe1": 2.83, "Fe2": 2.75, "Fe3": 2.79, "Pt": 0.1}, "spin_polarisation_at_fermi_level_percent": -40, "with_spin_orbit": {"sizes_of_spin_moments_μB": {"Fe": 2.78}, "net_spin_moment_μB_per_formula_unit": 7.77}, "without_it_on_the_same_k_points": {"sizes_of_spin_moments_μB": {"Fe": 2.79}, "net_spin_moment_μB_per_formula_unit": 7.79}, "list_of_orders": [{"order": "parallel spins", "energy_meV_per_magnetic_atom": 0}, {"order": "spins opposed in none of the Fe1–Fe2 pairs at 2.41 Å, none of the Fe2–Fe3 pairs at 2.48 Å, none of the Fe1–Fe3 pairs at 4.31 Å, all at 4.35 Å and none of the Fe1–Fe2 pairs at 4.56 Å", "energy_meV_per_magnetic_atom": 35}, {"order": "spins opposed in none of the Fe1–Fe2 pairs at 2.41 Å, none of the Fe2–Fe3 pairs at 2.48 Å, all of the Fe1–Fe3 pairs at 4.31 Å, all at 4.35 Å and all of the Fe1–Fe2 pairs at 4.56 Å", "energy_meV_per_magnetic_atom": 39}, {"order": "spins opposed in all of the Fe1–Fe2 pairs at 2.41 Å, none of the Fe2–Fe3 pairs at 2.48 Å, none of the Fe1–Fe3 pairs at 4.31 Å, none at 4.35 Å and none of the Fe1–Fe2 pairs at 4.56 Å", "energy_meV_per_magnetic_atom": 74}]}, "structure": {"cell": {"a": 6.733, "b": 6.742, "c": 6.753, "beta": 89.37}, "sites": [["Mo", "2a", 0.0485, 0, 0.4602], ["Mo", "2a", 0.1284, 0.6725, 0.2001], ["Mo", "2a", 0.2109, 0.4276, 0.8664], ["Mo", "2a", 0.292, 0.3283, 0.3763], ["Mo", "2a", 0.3861, 0.0882, 0.7014], ["Mo", "2a", 0.451, 0.7534, 0.954], ["Fe", "2a", 0.0786, 0.8058, 0.8101], ["Fe", "2a", 0.3192, 0.6988, 0.5658], ["Fe", "2a", 0.4346, 0.9498, 0.324], ["Pt", "2a", 0.1832, 0.0624, 0.0653], ["N", "2a", 0.1253, 0.2489, 0.6284], ["N", "2a", 0.373, 0.4992, 0.1209]], "relaxed_in": "r²SCAN", "starting_structure": "a calculated one from the Materials Project"}, "ground_state": {"method": "r²SCAN", "program": "dft", "energy_above_hull_meV_per_atom": 27}, "notes_on_the_results": {"notes": ["By their coarse meshes of k-points, the list's energies can be several meV off.", "The polarisation is averaged over about 0.1 eV, and is negative since it favours the minority spin.", "This is the lowest state found from 35 collinear starts. The list's distances and energies, per Fe, are from rougher runs with fewer k-points, on the structure relaxed from parallel spins. With the two compared states relaxed and with the full k-points, the best other state lies 30 meV per Fe higher. The list leaves out further states, from +45 up."]}}